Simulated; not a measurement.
{"formula": "MoCoPt6", "space_group": "C2/m", "property": "magnetic moments under pressure", "method": {"name": "r²SCAN, from cells of slightly less and more volume with the shape and atoms relaxed, at 0 K", "program": "dft", "known_error": "In our tests of r²SCAN on three strongly magnetic metals, the net moment's fall with pressure was within 12% of the measured one in two of them, but three times too small in YFe₂, and in 29 crystals whose d ln m/d ln V was 1 or more, another meta-GGA found no magnetic order in half, and typically differed by a factor of two in the rest."}, "notes": ["The values leave out spin–orbit coupling.", "The remaining notes are on the crystal's structure and ground state.", "r²SCAN puts the magnetic metals Cr, Fe and Co too low in energy beside many of their compounds, so one that has been made can seem unstable, most of all where that element is among its competing phases.", "r²SCAN can give a metal moments that are too large, or that the real one lacks, and can choose the wrong order."], "values": {"log_moment_slope_with_log_volume": 0.63, "hydrostatic_bulk_modulus_GPa": 260}, "structure": {"cell": {"a": 8.82, "b": 3.875, "c": 7.744, "beta": 116.08}, "sites": [["Mo", "2a", 0, 0, 0], ["Co", "2c", 0, 0, 0.5], ["Pt", "4i", 0.2499, 0, 0.3767], ["Pt", "4i", 0.2501, 0, 0.8744], ["Pt", "4i", 0.4989, 0, 0.7516]], "relaxed_in": "r²SCAN", "starting_structure": "a calculated one from the Alexandria database"}, "ground_state": {"method": "r²SCAN", "program": "dft", "energy_above_hull_meV_per_atom": 18, "magnetic_order": "ferromagnetic"}, "notes_on_the_results": {"notes": ["With 2% less and more volume (steps of 0.02 in ln V), and the shape and atoms relaxed, in the same magnetic order, the pressure changes by +5.47 and −4.93 GPa, which is a bulk modulus of 260 GPa. Each 1% of volume changes a by 0.36%, b by 0.31% and c by 0.34%, and the angles too.", "The integral of the spin density's size, which is 0.38 μB per atom, changes by −1.28% when squeezed and by +1.23% when stretched, so d ln m/d ln V is 0.63. The net moment changes by −0.026 and +0.020 μB per formula unit."]}, "run_times": {"this_property": ["r²SCAN relaxation in a fixed cell, 9 runs (8 atoms, 810 k-points, spin-polarised): from 41 s (2 steps) to 94 s (4 steps) on 16 vCPUs (Intel Xeon), summing to 10 min."]}}